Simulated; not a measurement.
{"formula": "Ca3Cu2Ge2", "space_group": "Pbcm", "property": "electric field gradients and quadrupole couplings", "method": {"name": "r²SCAN", "program": "dft", "known_error": "In our tests on 74 crystals, 83 quadrupole couplings of various elements lay typically 10% from the measured ones, and within 25% four times in five, though small ones can be far off."}, "notes": ["The gradients are for atoms at rest. Vzz is the tensor's principal value of largest size. A coupling is the size of eQVzz/h, for the isotope's tabulated quadrupole moment Q (Stone, IAEA, INDC(NDS)-0833, 2021). A site's number counts its element's sites in the structure's order."], "caution": "Some of these results are doubtful; see the notes after them.", "structure": {"cell": {"a": 5.556, "b": 8.125, "c": 13.185}, "sites": [["Ca", "4d", 0.1552, 0.2426, 0.25], ["Ca", "8e", 0.3731, 0.6183, 0.6057], ["Cu", "8e", 0.1105, 0.5292, 0.0857], ["Ge", "4c", 0.1428, 0.25, 0], ["Ge", "4d", 0.3246, 0.5907, 0.25]], "relaxed_in": "r²SCAN", "starting_structure": "a calculated one from the Alexandria database"}, "values": {"sites": {"Ca1": {"Vzz_1e21_V_per_m2": 1.95, "asymmetry": 0.93, "isotope": "43Ca", "quadrupole_coupling_size_MHz": 1.92, "highest_NQR_line_MHz": 0.374}, "Ca2": {"Vzz_1e21_V_per_m2": 2.24, "asymmetry": 0.64, "isotope": "43Ca", "quadrupole_coupling_size_MHz": 2.21, "highest_NQR_line_MHz": 0.453}, "Cu": {"Vzz_1e21_V_per_m2": 9.68, "asymmetry": 0.04, "Vzz_axis": "at 87° to its shortest bond (to Ge)", "isotope": "63Cu", "quadrupole_coupling_size_MHz": 51.5, "highest_NQR_line_MHz": 25.7}, "Ge1": {"Vzz_1e21_V_per_m2": -3.79, "asymmetry": 0.65, "isotope": "73Ge", "quadrupole_coupling_size_MHz": 17.9, "highest_NQR_line_MHz": 2.89}, "Ge2": {"Vzz_1e21_V_per_m2": -8.55, "asymmetry": 0.21, "isotope": "73Ge", "quadrupole_coupling_size_MHz": 40.5, "highest_NQR_line_MHz": 6.73}}}, "ground_state": {"method": "r²SCAN", "program": "dft", "energy_above_hull_meV_per_atom": 25, "magnetic_order": "none"}, "notes_on_the_results": {"notes": ["Among the atoms of Cu, Vzz lies along 4 different directions.", "By Löwdin's projections, Cu's d orbitals hold 9.75 electrons, and dxy + dx²−y² − (dxz + dyz)/2 − dz² is −0.01, with z along the axis of Vzz. These counts move charge from anions to cations, so they compare only between sites with like neighbours, and to about 0.03 electron. A positive imbalance makes Vzz more positive, but uneven p orbitals, which aren't counted, often outweigh it.", "At Ca1, Ca2, Ge1 and Ge2, a coarser mesh of k-points may change the gradient by up to a quarter, or by 0.04 × 10²¹ V/m² where it is small.", "Where the asymmetry is near 1, Vzz's sign and axis say little.", "The remaining notes are on the crystal's structure and ground state.", "The ground state's bands, in r²SCAN, touch or overlap only slightly, and that functional can close a real gap."]}, "run_times": {"this_property": ["r²SCAN single point with electric field gradients, 2 runs (28 atoms): 26 s (108 k-points) and 30 s (168 k-points) on 16 vCPUs.", "r²SCAN single point (28 atoms, 150 k-points): 45 s on 16 vCPUs (AMD EPYC).", "Together these used 27 vCPU-minutes."]}}